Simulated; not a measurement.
{"formula": "AgSe4", "space_group": "P2_1/c", "property": "relaxed structure and formation energy", "method": {"name": "r²SCAN+rVV10", "program": "dft"}, "notes": ["The hull is built from a list of measured and predicted phases of these elements, in the same method. Most of those were relaxed by a learned potential and then loosely by DFT, which in a few left the potential's cell as it was.", "In our tests the cohesive energies of 22 transition metals missed by 0.4 eV per atom on average, and a compound carries its elements' errors in proportion.", "The states at the Fermi level are averaged over about 0.1 eV.", "A label such as Se1 counts that element's sites, in the structure's order.", "The formation energy is relative to fcc Ag and trigonal Se.", "Our list of phases has no other structure of this formula, so none was compared."], "values": {"formation_energy_eV_per_atom": 0.04, "energy_above_hull_meV_per_atom": 93, "cohesive_energy_eV_per_atom": 2.76, "band_gap_eV": 0.0, "states_at_fermi_level_per_eV_per_atom": 0.23, "unenhanced_sommerfeld_coefficient_mJ_per_K2_per_mol_of_atoms": 0.53, "density_g_per_cm3": 5.69, "volume_Å3_per_atom": 24.74, "magnetic_order": "none", "dimensions_of_bonding": 3, "is_polar": false, "nearest_neighbours_Å": {"Se–Se": 2.23, "Ag–Se": 2.63}, "neighbours": {"Ag": "6 Se (2 at 2.63, 2 at 2.66 and 2 at 3.13 Å) [AgSe₆ octahedron, uneven bonds, angles 73 to 107°]", "Se1": "1 Se at 2.23 Å and 1 Ag at 2.63 Å (Se–Se–Ag 112°)", "Se2": "1 Se at 2.23 Å and 2 Ag at 2.66 and 3.13 Å"}, "lowest_mixture_of_other_formulas": [{"formula": "AgSe2", "space_group": "Pa-3", "share_of_atoms": 0.6, "formation_energy_eV_per_atom": -0.088, "structure_is_by_analogy": true}, {"formula": "Se", "share_of_atoms": 0.4}], "energy_above_that_mixture_meV_per_atom": 93}, "structure": {"cell": {"a": 5.466, "b": 6.273, "c": 7.883, "beta": 113.75}, "sites": [["Ag", "2a", 0, 0, 0], ["Se", "4e", 0.2798, 0.1455, 0.5972], ["Se", "4e", 0.2838, 0.7069, 0.8123]], "relaxed_in": "r²SCAN+rVV10", "before_relaxation": {"source": "a calculated one from the Alexandria database", "space_group": "P2_1/c", "cell": {"a": 5.59, "b": 6.27, "c": 8.369, "beta": 115.73}, "sites": [["Ag", "2a", 0, 0, 0], ["Se", "4e", 0.2784, 0.1373, 0.5937], ["Se", "4e", 0.2824, 0.703, 0.8075]]}}, "notes_on_the_results": {"notes": ["DFT reaches this structure both by itself and after a learned potential has taken the relaxation's first steps. No distortion of lower symmetry was looked for, except any that an order of spins or orbitals brings, so the crystal may be unstable against one.", "Through its 6 Se, Ag shares corners with 4 Ag (Ag–Se–Ag 121°).", "The strongest bonds, judged by their lengths, form a three-dimensional network, which would be layers without the Ag–Se bonds of 3.13 Å or more.", "No lower state came from starting with parallel spins.", "Its electrons could fill whole bands, but these overlap the next by at least 1.19 eV."], "on_the_method": {"known_error": "On compounds with a large volume per atom in our tests, it missed measured formation enthalpies by 0.06 eV per atom and volumes by 1.7% on average. Its competing phases and elements may have used any of our builds. Put on one zero, their energies agreed within 0.13 meV per atom in nine of ten, but about one magnetic run in fifty ended in another state."}}, "run_times": {"relaxation_and_ground_state": ["The learned potential PET-MAD, first guess at the structure, which DFT may not use (10 atoms): 14 s on 4 vCPUs (AMD EPYC).", "r²SCAN+rVV10 single point, 3 runs (10 atoms): from 10 s (150 k-points, light settings) to 16 s (36 k-points, spin-polarised) on 4 vCPUs, summing to 42 s.", "r²SCAN+rVV10 single point, 2 runs (10 atoms, 150 k-points, spin-polarised, light settings): 6 to 7 s each on 16 vCPUs (AMD EPYC).", "r²SCAN+rVV10 relaxation, 4 runs (10 atoms): from 14 s (60 k-points, 6 steps) to 37 s (350 k-points, 7 steps) on 16 vCPUs (Intel Xeon), summing to 89 s.", "r²SCAN+rVV10 single point with band energies (10 atoms, 200 k-points, bands at 276 k-points): 22 s on 16 vCPUs (Intel Xeon).", "Together these used 37 vCPU-minutes."]}}